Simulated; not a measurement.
{"formula": "CsTl2MgF5", "space_group": "Immm", "property": "effective masses", "method": {"name": "r²SCAN without spin–orbit coupling or phonons, as the bare bands' conductivity masses, averaged over each edge's carriers at 300 K", "program": "The DFT code and BoltzTraP2 26.3.1"}, "notes": ["A carrier's mass is the harmonic mean over directions.", "The distance to the next band is the least at one k-point, among the states within 0.1 eV of the edge.", "Spin–orbit coupling on its heavy atoms can change the masses markedly.", "Coordinates of k are in the reciprocal axes of the conventional cell.", "The remaining notes are on the crystal's structure and ground state.", "Without spin–orbit coupling, the gap in r²SCAN of a halide of Tl or Pb is typically about 10% too narrow.", "With spin–orbit coupling a gap in r²SCAN is usually too narrow, so it needn't be nearer the real one than the gap without."], "caution": "Some of these results are doubtful; see the notes after them.", "structure": {"cell": {"a": 3.974, "b": 6.559, "c": 13.038}, "sites": [["Cs", "2a", 0, 0, 0], ["Tl", "4j", 0.5, 0, 0.2901], ["Mg", "2c", 0.5, 0.5, 0], ["F", "2d", 0.5, 0, 0.5], ["F", "8l", 0, 0.2091, 0.3888]], "relaxed_in": "r²SCAN", "starting_structure": "a calculated one from the Alexandria database"}, "values": {"electron_mass_mₑ": 0.65, "electron_masses_by_direction_mₑ": {"along a": 0.43, "along b": 0.67, "along c": 1.2}, "electron_density_of_states_mass_mₑ": 1.1, "effective_density_of_conduction_states_at_300_K_per_cm3": 3.1e+19, "conduction_bottom_at": "zone-boundary point k = (0.5, 0.5, 0)", "distance_to_the_next_conduction_band_eV": 0.18, "hole_mass_mₑ": 4.6, "hole_masses_by_direction_mₑ": {"along a": 2.7, "along c": 4.6, "along b": 14}, "hole_density_of_states_mass_mₑ": 8.4, "effective_density_of_valence_states_at_300_K_per_cm3": 6.1e+20, "valence_top_at": "near k = (0.4, 0, 0)", "distance_to_the_next_valence_band_eV": 0.0}, "ground_state": {"method": "r²SCAN", "program": "dft", "energy_above_hull_meV_per_atom": 6, "magnetic_order": "none"}, "notes_on_the_results": {"on_the_method": {"known_error": "We have no test on bands as narrow as its holes', whose masses depend strongly on the functional, and whose real carriers often hop as small polarons."}}, "run_times": {"this_property": ["r²SCAN single point with band energies, 2 runs (9 atoms, 48 k-points): 7 s (bands at 1 k-point) and 14 s (bands at 77 k-points) on 4 vCPUs (Intel Xeon).", "r²SCAN single point with band energies, 4 runs (9 atoms, 48 k-points): from 6 s (bands at 282 k-points) to 12 s (bands at 251 k-points) on 16 vCPUs, summing to 34 s.", "BoltzTraP2, band interpolation and Boltzmann transport (9 atoms, 4 bands, 574 irreducible k-points): 6 s on 4 vCPUs (Intel Xeon).", "Together these used 11 vCPU-minutes."]}}